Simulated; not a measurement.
{"formula": "Pt2ZnSi2", "space_group": "C2/m", "property": "orbital make-up of the electronic states", "method": {"name": "r²SCAN, with Löwdin's projections of the states", "program": "our DFT code", "known_error": "In our tests on 61 crystals, our DFT code and VASP agreed within 0.05 eV on a centre and 1 point on a share nine times in ten, but another choice of orbitals often changes a share by 10 to 60% of itself, and typically moves a centre by 0.1 eV, or by 0.3 for an early metal's d and 0.7 for a metal's p."}, "notes": ["Our DFT code projects the states on free atoms' orbitals, made orthogonal by Löwdin's method, and our own script averages over energy, so counts and shares are approximate.", "A shell's centre is the mean energy of the middle 80% of its filled states, over all its element's atoms, and its marks are the means around their 10% and 90% points. Its count includes its share of the bonds, so a formally empty shell has one too.", "In our tests against measurement (in arXiv:1505.05245 and arXiv:2007.11150), r²SCAN put the d states of Zn and Cd 1.6 to 3.2 eV too high.", "Energies are from the Fermi level, and states are counted down to −12 eV, or −17 for Zn 3d and Si 3p. A shell may have gaps between its marks, so its centre is a mean and needn't be a level. Weight in a distant band can pull a mark far out, and the centre too.", "Densities of states are of both spins, and are converged to about 5%, except beside narrow peaks and in dips. Those at the Fermi level are averaged over about 0.1 eV, so beside a steep edge they take in its tail.", "The rest of the states lies in shells that aren't named, such as most elements' outer s, or in no orbital, as between the atoms. Most metals' empty p shells aren't projected on, so their neighbours' counts and shares take in part of that weight.", "These states are calculated without spin–orbit coupling, which would split Pt 5d."], "structure": {"cell": {"a": 5.482, "b": 6.839, "c": 4.506, "beta": 108.14}, "sites": [["Pt", "4g", 0, 0.205, 0], ["Zn", "2c", 0, 0, 0.5], ["Si", "4i", 0.386, 0, 0.2263]], "relaxed_in": "r²SCAN", "starting_structure": "a calculated one from the Alexandria database"}, "values": {"filled_shells": {"Pt 5d": {"electrons_per_atom": 9.0, "centre_eV": -4.46, "lower_mark_eV": -7.1, "upper_mark_eV": -2.4}, "Zn 3d": {"electrons_per_atom": 10.0, "centre_eV": -7.59, "lower_mark_eV": -7.9, "upper_mark_eV": -6.8}, "Si 3p": {"electrons_per_atom": 2.9, "centre_eV": -4.68, "lower_mark_eV": -8.7, "upper_mark_eV": -1.1}}, "states_at_the_fermi_level_per_eV_per_atom": 0.27, "mean_states_per_eV_per_atom_in_ranges_from_the_fermi_level": {"−1.5 to 0 eV": 0.3, "−0.3 to 0 eV": 0.26, "0 to 0.3 eV": 0.26, "0 to 1.5 eV": 0.25}, "shares_at_the_fermi_level_percent": {"Si 3p": 31, "Pt 5d": 31, "the rest": 37}, "states_at_the_fermi_level_per_eV_per_atom_of_its_element": {"Pt 5d": 0.21, "Zn 3d": 0.004, "Si 3p": 0.21}}, "ground_state": {"method": "r²SCAN", "program": "our DFT code", "energy_above_hull_meV_per_atom": 51, "magnetic_order": "none"}, "notes_on_the_results": {"notes": ["Within 1.5 eV of the Fermi level the density of states, per eV and atom and averaged over about 0.1 eV, is highest (0.50) at −1.45 eV. Within 1.5 eV of the Fermi level it is lowest (0.19) at +0.70 eV."]}, "run_times": {"this_property": ["Our DFT code, r²SCAN single point with density of states (5 atoms, 648 k-points, 3,840-point k-mesh for the density of states): 19 s on 16 vCPUs (AMD EPYC)."]}}